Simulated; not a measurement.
{"fragment": "Al(MeCp)", "formula": "AlC6H7", "abbreviations": {"MeCp": "methylcyclopentadienyl, C6H7"}, "face": "D0₂₃-ZrAl₃(110)", "about": "Part of a network of reactions for the thermal atomic layer deposition of ZrAl3 on itself. The slab was cut from the crystal at rev-vdW-DF2's lattice (a = 4.007, c = 17.296 Å), and is 8.6 Å thick, with its lowest 57% of atoms held and Al outermost. In rev-vdW-DF2 it had the lowest surface energy of 26 endings of 5 low-index faces that aren't polar, each in its smallest cell, at chemical potentials midway between those of the film's equilibria with its two neighbouring solids. In rev-vdW-DF2's tests of this slab with Cl, CO and an adatom, a finer k-mesh than the energies' moved an energy of adsorption by up to 0.03 eV (1.9%), a wider cell (where the site was the same) by 0.01 eV (0.7%), and more held layers by 0.05 eV (3.6%), where the percentages are of those energies' mean size. The film is taken to be this form of the crystal, though it may grow in another, or be amorphous.", "method": "Plane-wave PAW DFT. rev-vdW-DF2 made the structures and vibrations, from starts that learned potentials proposed, and r²SCAN+rVV10, optB88-vdW and RPBE are single points on those structures. optB88-vdW is close kin to rev-vdW-DF2, so their agreement shows little, and RPBE has no dispersion, so it binds large fragments too weakly. A star marks what is adsorbed. Each fragment is alone in its cell on a clean face, where a film that grows is crowded and rough. Energies are electronic, with no zero-point energy unless they say so. The slab is Al66Zr18, with its lowest 48 atoms held, in a cell of 1.47 nm² by 27.5 Å, with a dipole correction. Its k-mesh is 2×2 shifted for structures and 3×3 shifted for energies, which are extrapolated from a Gaussian smearing of 0.2 eV. Each energy had a search for lower electronic states. rev-vdW-DF2's also tested for a magnet, and the other methods have spin only where it found one. Free molecules and solids were relaxed in rev-vdW-DF2 too, in cells and meshes of their own, and each method has one cutoff for them and the slab. Atoms count as bonded within 1.22 times the sum of their covalent radii plus 0.1 Å, and hollows of different stacking aren't told apart. Wavenumbers are with the slab held still, so by the reduced mass the stretch of a bond to one of its atoms is too low, by up to about half where that atom is much the lighter.", "search": "The learned potential PET-MAD relaxed 112 starts, which were made by docking it at random sites. It then tried 96 changes to the lowest. Another learned potential relaxed 144 more starts. DFT relaxed 5 of the proposed structures.", "known_errors": ["Against 9 binding energies of H, O and small molecules on Ru, Rh and Ir, derived from measurements, the mean absolute error was 0.33 eV (29% of the mean size) in rev-vdW-DF2, 0.49 (43%) in r²SCAN+rVV10, 0.33 (29%) in optB88-vdW and 0.29 (25%) in RPBE. In rev-vdW-DF2, all of them were too strong. RPBE's error is mostly that of NH₃ and two alkanes, which it binds too weakly or not at all. In rev-vdW-DF2, 7 differences between them of over 0.2 eV (0.61 on average) were 25% off, and 100% had the right sign. So rev-vdW-DF2 missed our pass mark (0.2 eV and 25%, with differences under 50% off and 85% right in sign). Trends between faces are barely tested. No measured case had a halogen, a precursor or a large ligand, or was on Mo or a compound.", "In all 26 whole reactions that were checked against tabulated enthalpies (of metal halides, carbonyls and RuO₄), all four methods put the way from the gaseous precursor to the film too far uphill, by a mean 1.6 to 1.9 eV a molecule (47% to 57% of the mean size). Their spread doesn't show this error, and how it's shared among the steps is unknown.", "A random 75 early fragments were searched again, about three times as hard and from another seed. In rev-vdW-DF2 that found a state over 0.1 eV lower (3% of a mean formation energy) in 6 of them, by at most 0.8 eV. The larger ones among them had had about 50 to 65 starts on PET-MAD, where later ones have 112."], "adsorption_energy_eV": {"reaction": "Al(MeCp)(g) → Al(MeCp)*", "rev-vdW-DF2": -1.91, "r²SCAN+rVV10": -2.24, "optB88-vdW": -1.84, "RPBE": -1.17, "range": "1.07 eV, 60% of their mean size (0.40 eV without RPBE)", "signs": "agree"}, "formation_energy_eV": {"reaction": "Al(solid) + 6 CH4(g) → Al(MeCp)* + 8.5 H2(g)", "rev-vdW-DF2": 5.32, "r²SCAN+rVV10": 6.09, "optB88-vdW": 5.26, "RPBE": 6.73, "range": "1.47 eV, 25% of their mean size (0.83 eV without RPBE)", "signs": "agree"}, "desorption": {"about": "Whole, by detailed balance with an ideal gas, assuming that every collision sticks with no barrier, on 15 sites a nm². It may react sooner. The adsorbate's atoms vibrate harmonically on a rigid slab, with imaginary modes and those under 50 cm⁻¹ raised to that, which understates the entropy of what is loosely bound.", "°C": [200, 300, 400], "rev-vdW-DF2_zero_point_change_on_adsorbing_eV": 0.03, "free_energy_of_adsorption_at_10_Pa_eV": {"rev-vdW-DF2": [-0.58, -0.32, -0.06], "r²SCAN+rVV10": [-0.91, -0.65, -0.39], "optB88-vdW": [-0.51, -0.25, 0.01], "RPBE": [0.15, 0.41, 0.67]}, "log10_rate_constant_per_s": {"rev-vdW-DF2": [-2.3, 1.0, 3.4], "r²SCAN+rVV10": [-5.8, -1.9, 0.9], "optB88-vdW": [-1.5, 1.7, 3.9], "RPBE": [5.5, 7.5, 8.9], "range": [11.3, 9.4, 8.0], "range_without_RPBE": [4.3, 3.6, 3.0]}}, "in_rev-vdW-DF2": {"bonded": "Al to 4 Al and 1 Zr", "bonds_to_the_slab_Å": {"Al1–Zr(s)": [2.72], "Al1–Al(s)": [3.0, 3.01, 3.03, 3.04]}, "own_bonds_Å": {"Al1–C6": 2.31, "C2–C6": 1.5, "Al1–C7": 2.27, "C6–C7": 1.43, "Al1–C9": 2.26, "C7–C9": 1.43, "Al1–C11": 2.26, "C9–C11": 1.42, "Al1–C13": 2.26, "C6–C13": 1.43, "C11–C13": 1.43}, "bader_charge_e": 0.02, "bader_charges_e": {"Al1": 0.81, "C2": 0.03, "C6": -0.17, "C7": -0.24, "C9": -0.22, "C11": -0.22, "C13": -0.24}, "work_function_eV": {"clean": 4.21, "with_it": 3.69}, "d_band_centre_of_the_bonded_atoms_when_clean_eV": 1.24, "largest_move_of_a_slab_atom_Å": 0.08, "wavenumbers_cm-1": "28 33 41 103 110 131 134 198 232 300 320 428 590 598 622 780 790 835 844 870 923 961 1010 1018 1033 1056 1218 1218 1324 1361 1370 1381 1423 1444 1470 2925 2983 2998 3121 3124 3135 3147", "poses_and_their_eV_above_it_on_the_structures_mesh": [["Al to 4 Al and 1 Zr", 0.0], ["Al to 4 Al and 1 Zr", 0.02]], "structure_Å": "Al1 0.00 0.00 1.26; C2 1.95 -2.14 3.05; H3 2.86 -1.86 2.50; H4 1.53 -3.04 2.57; H5 2.25 -2.43 4.07; C6 0.96 -1.02 3.10; C7 1.26 0.37 3.11; H8 2.26 0.81 3.05; C9 0.04 1.10 3.24; H10 -0.06 2.19 3.27; C11 -1.03 0.16 3.27; H12 -2.09 0.40 3.33; C13 -0.46 -1.14 3.16; H14 -1.02 -2.08 3.14; Zr(s) -0.16 0.11 -1.45; Al(s) -0.67 2.64 0.01; Al(s) -2.70 0.57 0.01; Al(s) 2.50 -0.44 -0.35; Al(s) 0.43 -2.54 -0.35"}, "run_times": ["a search for a fragment's poses with the learned potential PET-MAD (98 atoms): 1,019 s on 16 vCPUs (AMD EPYC).", "relaxations with a learned potential, and not DFT (98 atoms): 20 s on one shared H100.", "rev-vdW-DF2 relaxation of a slab, 6 runs (84 to 98 atoms): 34 to 481 s each on 16 vCPUs (AMD EPYC, Intel Xeon).", "rev-vdW-DF2 single point on a slab, with a search for lower electronic states, 3 runs (84 to 98 atoms): 20 to 343 s each on 16 vCPUs (AMD EPYC).", "r²SCAN+rVV10 single point on a slab, with a search for lower electronic states, 2 runs (84 to 98 atoms): 111 to 112 s each on 16 vCPUs (AMD EPYC).", "optB88-vdW single point on a slab, with a search for lower electronic states, 2 runs (84 to 98 atoms): 71 to 149 s each on 16 vCPUs (AMD EPYC, Intel Xeon).", "RPBE single point on a slab, with a search for lower electronic states, 2 runs (84 to 98 atoms): 30 to 45 s each on 16 vCPUs (AMD EPYC, Intel Xeon).", "rev-vdW-DF2 force constants of an adsorbate by finite differences in the DFT code, 3 runs (98 atoms): 362 to 930 s each on 16 vCPUs (AMD EPYC, Intel Xeon)."]}